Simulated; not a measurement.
{"title": "BH₂* + H* → BH* + H₂(g), at two bonded surface atoms (Ge–BH₂ and Ge–H) on otherwise H-covered Si(110)", "sort": "elimination from an adsorbed fragment", "process": "epitaxy on Si from the vapour, or its doping, pretreatment or contamination", "equation": "BH₂* + H* → BH* + H₂(g)", "surface": "H-covered Si(110): unreconstructed. Each dangling bond bears H, except at the reacting site. The site is two bonded surface atoms (Ge and Ge), of which the first bears BH₂ and the second H. In the equation, * marks a group on the surface.", "series": [{"series": "elimination from an adsorbed fragment, as the reaction changes (crystal: Si; face: (110); cover of the other sites: H; site: two bonded surface atoms; site's atoms: Ge and Ge)", "what_changes": "the reaction", "here": "BH₂* + H* → BH* + H₂(g), at two bonded surface atoms (Ge–BH₂ and Ge–H)"}, {"series": "elimination from an adsorbed fragment, as the face changes (reaction: BH₂* + H* → BH* + H₂(g); crystal: Si; cover of the other sites: H; site's atoms: Ge and Ge)", "what_changes": "the face", "here": "(110), at two bonded surface atoms (Ge–BH₂ and Ge–H)"}, {"series": "elimination from an adsorbed fragment, as the site's atoms change (reaction: BH₂* + H* → BH* + H₂(g); crystal: Si; face: (110); cover of the other sites: H; site: two bonded surface atoms)", "what_changes": "the site's atoms", "here": "at two bonded surface atoms (Ge–BH₂ and Ge–H)"}], "method": {"slab": "The slab has 5 atomic layers, and was built at the bulk's r²SCAN+rVV10 lattice constants. Its lowest layer is held, as is the underside's ending of H. The top's reconstruction and cover were chosen, and weren't tested against others. For this record DFT relaxed all but the 24 held atoms of the slab's 86 (BGe₂Si₅₈H₂₅), in a periodic cell of 11.53 by 10.87 Å at 90° (1.25 nm²) that is 25 Å high. Any DFT that went into making the slab beforehand, as for its lattice constants, was done in our DFT code, another plane-wave PAW code.", "dft": "Plane-wave PAW DFT in VASP 6.6.1, with a cutoff of 500 eV, a 2×2 mesh of k-points shifted from Γ by 0.5 and 0.5 of a step, Gaussian smearing of 0.02 eV and a dipole correction. Each gas is one molecule in a box, at the same cutoff. The PAW datasets are VASP's B_GW, Ge_d, H_GW and Si, whose projectors are applied in real space on slabs. Structures were converged on r²SCAN+rVV10's own forces, to 0.03 eV/Å unless a doubt says otherwise, by our optimiser, in which a learned potential only chooses the next point. Each energy is then a single point from a fresh start, with its total moment held at a whole number. Where a closed shell on a slab had orbitals that polarise easily, or a narrow gap, a start with opposed moments was tried too, and a triplet if that won, if the gap was narrow or, in r²SCAN+rVV10, if one atom had filled and empty levels close together. A molecule with a small gap was tried at other total moments. Other methods began from r²SCAN+rVV10's moments, and on a slab kept an open shell's total. The lowest state is given, and that search can miss a lower one. The values in HSE06-D3(BJ), rev-vdW-DF2 and RPBE are such single points on r²SCAN+rVV10's structures, and not those methods' own minima or saddles. RPBE has no dispersion term, so can put a state that dispersion binds, as it does a large adsorbed molecule, far too high. Short launches in RPBE start each run, seed its spins, and print the charges of r²SCAN+rVV10's orbitals, which they then hold still. Their energies and forces, of which VASP can warn, aren't used.", "search": "Paths were searched with the potential PET-MAD (PET-MAD-S 1.6, learned from r²SCAN without spin), with D3(BJ) added. From 4 choices of reacting atoms it relaxed 283 poses with the bonds half made, tried to climb from 3 of them to saddles, and drove the bonds from 30 other starts, and found 12 paths, repeats included. The choices were of these sorts: the group's H leaves with the other site's H; the group's H leaves with the other site's H, and its B atom bonds to that site. A path, or another reaction altogether, may exist.", "zero_point_terms": "They are harmonic, from the vibrations of 9 atoms at and around the reacting bonds, with all the others held. Each is for r²SCAN+rVV10's own states, and needn't suit a method whose value is between others. DFT's are from central differences of 0.03 Å, which soften the turning of an X–H, so that a free H₂'s or HF's reads up to about 200i cm⁻¹. "}, "known_errors": ["This sort of step hasn't been checked against measurements. Where 17 of our saddles' energies from the gas were set against experiments, mostly for small molecules on silicon and metals, r²SCAN+rVV10 was off by 0.38 eV on average (70% of their mean size), and too low in 16. On the same structures the error was 0.30 eV (55%) in rev-vdW-DF2, 0.28 eV (51%) in RPBE. These checks, and any counts of repeated searches, are from calculations in our DFT code, another code. On our DFT code's structures for 81 cases, VASP's barriers and energies differed from that code's by a mean 0.016 eV in r²SCAN+rVV10 (1.4% of their mean size), by 0.009 eV or less in HSE06-D3(BJ) and RPBE (under 1%), and by 0.031 eV in rev-vdW-DF2 (3%). In the 38 quickest of 64 cases that were repeated whole, r²SCAN+rVV10's values differed by a median 0.013 eV (1%). But three of those searches ended with another path or site, and had values up to fourfold, or 1.5 eV, apart.", "In 94 random steps of this kind, a second search with two to four times the tries found a path more than 0.1 eV lower, or one with no barrier, in 6, where barriers averaged 1.0 eV. Six slower ones hadn't ended, and neither search can find a mechanism that wasn't among its routes.", "In our DFT code, a finer k-mesh moved barriers and reaction energies by under 0.01 eV on average (under 1%), and by 0.17 eV at most.", "Energies are electronic ones, extrapolated to no smearing, with no zero-point, thermal or entropy terms and no spin–orbit coupling. They hold for this slab and coverage, and the slab's size wasn't varied for this case."], "reacting_bonds": {"where_the_product's_search_began": "the group's H leaves with the other site's H", "bonds_to_form": ["H86–H83"], "bonds_to_break": ["B84–H86", "Ge2–H83"]}, "outcome": "No path for this step was found, so the barrier is unknown. One search ended thus: “The search hadn't ended after 540 DFT calculations.” The product is the lowest that a separate search with the potential found, relaxed by DFT.", "values": [{"quantity": "barrier", "definition": "No path was found.", "eV": null}, {"quantity": "reaction energy", "definition": "The energy of the products apart less that of the surface before the step. It's negative where the step releases energy.", "eV": {"r²SCAN+rVV10": 1.57, "HSE06-D3(BJ)": 1.71, "rev-vdW-DF2": 1.34, "RPBE": 1.17}, "agreement": "The slab's 3 methods with dispersion agree on the sign, and span 0.37 eV, or 24% of r²SCAN+rVV10's value. RPBE, without dispersion, has the same sign as r²SCAN+rVV10.", "zero_point_term_to_add_eV": {"r²SCAN+rVV10": -0.17}}], "notes": ["HSE06-D3(BJ)'s exact exchange is on VASP's coarser grid (PRECFOCK = Fast). "], "states": {"about": "All of these are r²SCAN+rVV10's, unless a key names another method. An atom's number is its place in the cell, and a bonded neighbour is any atom within about 1.3 times the sum of the covalent radii, which at a saddle can be a mere contact. Energies count from the surface before the step, with any arriving gas far away. Stiff vibrations are the harmonic ones above 1300 cm⁻¹, of the atoms around the reacting bonds alone. A slab's gap and edges are those of the whole thin slab at its k-points, surface states and underside included, so they aren't the material's own. Those points omit Γ, so they can overstate even the slab's gap, and serve only to compare states. Where a molecule has no bound empty level, its LUMO is a state of its box. The dipole is the whole cell's, and is positive where its positive end is on top. Bader's charges are left out where their basins were doubtful, and on a slab with covalent bonds between like atoms, where their signs can mislead. Hirshfeld's are on another scale, and are usually several times smaller. ", "in_order": [{"state": "the surface before the step", "is": "a minimum", "energy_eV": 0.0, "lengths_Å": {"H86–H83": 4.72, "B84–H86": 1.19, "Ge2–H83": 1.54}, "stiff_vibrations_per_cm": [2051, 2151, 2575, 2678], "bonded_neighbours_Å": {"Ge2": "H83 1.54, Si4 2.37, Si14 2.40, Ge5 2.44", "H83": "Ge2 1.54", "B84": "H85 1.19, H86 1.19, Ge5 2.05", "H86": "B84 1.19"}, "hirshfeld_charges_e": {"Ge2": 0.06, "H83": -0.06, "B84": 0.07, "H86": -0.05}, "gap_eV": {"r²SCAN+rVV10": 1.88, "HSE06-D3(BJ)": 2.33}, "band_edges_from_the_vacuum_eV": {"r²SCAN+rVV10": {"highest_filled": -5.29, "lowest_empty": -3.41}, "HSE06-D3(BJ)": {"highest_filled": -5.51, "lowest_empty": -3.18}}, "dipole_e_Å": -0.01}, {"state": "the surface after the step", "is": "a minimum", "stiff_vibrations_per_cm": [2153, 2693], "bonded_neighbours_Å": {"Ge2": "B84 2.01, Si14 2.43, Si4 2.47, Ge5 2.94", "B84": "H85 1.18, Ge5 1.96, Ge2 2.01"}, "hirshfeld_charges_e": {"Ge2": 0.02, "B84": -0.04}, "gap_eV": {"r²SCAN+rVV10": 1.65, "HSE06-D3(BJ)": 2.01}, "band_edges_from_the_vacuum_eV": {"r²SCAN+rVV10": {"highest_filled": -5.19, "lowest_empty": -3.53}, "HSE06-D3(BJ)": {"highest_filled": -5.34, "lowest_empty": -3.33}}, "dipole_e_Å": -0.03, "other_bonds_since_the_reactants": "Ge2–B84 formed"}, {"state": "the leaving gas", "is": "a molecule of H₂", "lengths_Å": {"H86–H83": 0.74}, "stiff_vibrations_per_cm": [4376], "bonded_neighbours_Å": {"H83": "H86 0.74", "H86": "H83 0.74"}, "hirshfeld_charges_e": {"H83": 0.0, "H86": 0.0}, "homo_lumo_gap_eV": {"r²SCAN+rVV10": 10.86, "HSE06-D3(BJ)": 11.46}}]}, "structures": {"about": "Positions in Å of the reacting groups and the atoms that hold them, with the vacuum along +z. The slab is periodic in its plane, so two bonded atoms may be printed a cell apart. The minima and saddles are r²SCAN+rVV10's.", "the surface before the step": "Ge2 3.85 1.40 14.92; Si4 1.89 2.75 14.89; Ge5 5.86 2.78 14.97; Si14 3.85 0.01 12.97; H83 3.84 0.49 16.17; B84 6.08 3.91 16.67; H85 5.24 4.65 17.05; H86 7.06 3.73 17.33", "the surface after the step": "Ge2 3.56 0.94 15.25; Si4 1.89 2.73 14.91; Ge5 5.82 2.78 14.85; Si14 3.87 0.03 13.01; B84 4.36 2.55 16.14; H85 3.97 2.98 17.17"}, "run_times": ["relaxations with the learned potential PET-MAD and D3(BJ) (86 atoms): 47 s on 8 vCPUs (AMD EPYC).", "search for the step's paths with the learned potential PET-MAD and D3(BJ), 2 runs (86 atoms): 2,730 to 6,261 s each on 16 vCPUs (AMD EPYC).", "r²SCAN+rVV10 relaxation in VASP, with the learned potential PET-MAD choosing the steps, 2 runs (84 to 86 atoms): 398 to 707 s each on 32 vCPUs (AMD EPYC, Intel Xeon).", "r²SCAN+rVV10 single point in VASP, after a rough start in RPBE, 2 runs (84 to 86 atoms): 240 to 812 s each on 32 vCPUs (AMD EPYC, Intel Xeon).", "r²SCAN+rVV10 search for saddles and their ends in VASP, with the learned potential PET-MAD choosing the steps, 2 runs (86 atoms): 15,608 to 59,422 s each on 32 vCPUs (AMD EPYC).", "search for the lowest product with the learned potential PET-MAD and D3(BJ) (86 atoms): 369 s on 16 vCPUs (AMD EPYC).", "r²SCAN+rVV10 relaxation of a molecule in VASP, with the learned potential PET-MAD choosing the steps (2 atoms): 95 s on 8 vCPUs (AMD EPYC).", "r²SCAN+rVV10 single point of a molecule in VASP, after a rough start in RPBE (2 atoms): 108 s on 8 vCPUs (AMD EPYC).", "rev-vdW-DF2 single point of a molecule in VASP, after a rough start in RPBE (2 atoms): 37 s on 8 vCPUs (AMD EPYC).", "RPBE single point of a molecule in VASP, after a rough start in RPBE (2 atoms): 23 s on 8 vCPUs (AMD EPYC).", "HSE06-D3(BJ) single point of a molecule in VASP, after a rough start in RPBE (2 atoms): 26 s on 8 vCPUs (AMD EPYC).", "rev-vdW-DF2 single point in VASP, after a rough start in RPBE, 2 runs (84 to 86 atoms): 237 to 673 s each on 16 vCPUs (AMD EPYC).", "RPBE single point in VASP, after a rough start in RPBE, 2 runs (84 to 86 atoms): 227 to 524 s each on 16 vCPUs (AMD EPYC).", "HSE06-D3(BJ) single point in VASP, after a rough start in RPBE, 2 runs (84 to 86 atoms): 2,002 to 2,300 s each on 32 vCPUs (AMD EPYC).", "r²SCAN+rVV10 force constants by finite differences in VASP, 2 runs (84 to 86 atoms): 4,891 to 5,508 s each on 32 vCPUs (AMD EPYC, Intel Xeon).", "r²SCAN+rVV10 force constants by finite differences in VASP (2 atoms): 288 s on 8 vCPUs (AMD EPYC)."]}